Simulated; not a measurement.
{"formula": "Ba2MgO3", "space_group": "C2/c", "property": "large polarons", "method": {"name": "r²SCAN, by Fröhlich's model and Feynman's solution of it, from the band masses, the Born charges and the vibrations at Γ", "program": "dft", "known_error": "In our tests on six simple semiconductors and halides, the electrons' coupling lay within 20% of the value that follows from measurements in five (listed by Devreese, arXiv:cond-mat/0004497) and was half of it in CuCl (whose measured phonon we took from memory), and holes, edges of d or f bands and compounds of Pb, Bi or Po weren't tested."}, "notes": ["Masses are in electron masses, at the polar phonons' energy from each band edge, and α is the Fröhlich coupling. The model leaves out short-range forces, which can trap a carrier whatever its α.", "Here k is in the reciprocal vectors of the cell that is given.", "The remaining notes are on the crystal's structure and ground state.", "The gap in r²SCAN is typically 20 to 30% too narrow, by our tests."], "structure": {"cell": {"a": 5.905, "b": 11.415, "c": 12.616, "beta": 93}, "sites": [["Ba", "8f", 0.2358, 0.2054, 0.3496], ["Ba", "8f", 0.2417, 0.1064, 0.9247], ["Mg", "8f", 0.2342, 0.4992, 0.8342], ["O", "4e", 0, 0.002, 0.25], ["O", "4e", 0, 0.413, 0.25], ["O", "8f", 0.1758, 0.3319, 0.8677], ["O", "8f", 0.2214, 0.0973, 0.5368]], "relaxed_in": "r²SCAN", "starting_structure": "a calculated one from the Materials Project"}, "values": {"electron_frohlich_coupling": 4.89, "electron_polaron_binding_meV": 254, "electron_polaron_mass_m_e": null, "hole_frohlich_coupling": null, "hole_polaron_binding_meV": null, "hole_polaron_mass_m_e": null, "mean_longitudinal_polar_phonon_meV": 48}, "ground_state": {"method": "r²SCAN", "program": "dft", "energy_above_hull_meV_per_atom": 31, "magnetic_order": "none"}, "notes_on_the_results": {"notes": ["ε∞ is 3.72 and ε₀ is 18.5, and 1/ε∞ − 1/ε₀, as a mean over directions, is 0.215. The longitudinal polar modes that screen most lie between 29 and 73 meV.", "Electrons, at a point near k = (0, 0.9, 0): the conductivity mass is 1.5, and α uses ⟨√m⟩² = 1.8. Summed over the polar modes, α is 4.89, and with a mean phonon of 48 meV the length √(ħ/2mω) is 6.7 Å. The polaron is bound by 254 meV, and its mass is 7.1. With the band's anisotropy, the coupling adds to the polaron's mass, to first order, as α = 5.96 would in a round band. By direction and band, the masses run from about 0.81 to 7.4 or more, so one mass stands for them only roughly. The polaron's mass counts as no value, since at so strong a coupling it rises steeply with any error in α, and the carrier may trap itself.", "Holes, at a point near k = (0, 0.76, 0): the conductivity mass is 2.9, and α uses ⟨√m⟩² = 2.8. Summed over the polar modes, α is 6.16, and with a mean phonon of 48 meV the length √(ħ/2mω) is 5.3 Å. The polaron is bound by 332 meV, and its mass is 30. With the band's anisotropy, the coupling adds to the polaron's mass, to first order, as α = 7.44 would in a round band. By direction and band, the masses run from about 1.0 to 6.9 or more, so one mass stands for them only roughly. The polaron's binding and mass are unsure, since so strongly coupled a carrier may well trap itself and hop, which a large polaron's model doesn't describe. None of these numbers for the holes counts as a value, since in r²SCAN another valley at a point near k = (0.12, 0, −0.19), or a flat stretch of the band, lies within 0.05 eV of their edge, and the model leaves that out.", "Each band within 0.12 eV of an edge is calculated out to 0.4 Å⁻¹ from it, and interpolated smoothly between the calculated directions. The conductivity mass is from the carriers' mean squared speed in those bands, by Boltzmann's weights. Their kT is set to two fifths of the phonons' energy, so that a parabolic band's current would be carried at that energy.", "For the coupling and the range of masses, a band is taken as a parabola in each direction, which understates α and the polaron's mass where it flattens further out. Where it doesn't reach the phonons' energy, the parabola is fitted where it comes nearest to that, and is rough. In the coupling, a split-off band counts by its Boltzmann factor at 300 K, or is left out if it's over 0.04 eV away and flat in some direction. A polaron's mass is the conductivity mass times the factor that Feynman's whole solution gives for the ellipsoid that best fits its band."]}, "run_times": {"this_property": ["r²SCAN DFPT Γ-point phonons, permittivity and Born charges with their ground state (24 atoms, 24 k-points, further k-points of its own for the field's response): 2.1 min on 4 vCPUs (AMD EPYC 9R45).", "r²SCAN single point with band energies, 5 runs (24 atoms, 24 k-points): from 9 s (bands at 13 k-points) to 41 s (bands at 197 k-points) on 16 vCPUs (AMD EPYC), summing to 1.8 min.", "r²SCAN single point with band energies, 2 runs (24 atoms, 24 k-points, bands at 1 k-point): 11 to 12 s each on 4 vCPUs (AMD EPYC).", "Together these used 38 vCPU-minutes."]}}